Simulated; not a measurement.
{"series": "Reduction of M(IV) with 2 × chloride, at a net charge of −2, to M(II), with a proton for each electron", "what_changes": "the element M", "about": "These values are gathered from the members' own records, and the series may have further members that aren't given here. A pair of members is compared in the methods that have both. The methods disagree on it if two put it in opposite orders, each by more than any stated margin, and it's otherwise too close to tell if one is within that margin. Signs are counted likewise. A percentage is null where the mean size is within the margin. Agreement between methods doesn't show that they're right.", "quantities": [{"quantity": "standard potential against the hydrogen electrode, in V, with no outer waters", "methods_and_checks": ["Single points in def2-TZVPD and SMD water, with any CCSD(T) in a local approximation (DLPNO) and near its basis limit, on B3LYP-D4's structures and vibrations of the lowest forms that a learned potential proposed, at 25 °C. Each species' form was chosen by ωB97M-V, allowing for outer waters, and so needn't be its lowest without them, or in another method. Against 76 potentials that were measured, or follow from measured constants, ωB97M-V's values with no outer waters were 0.47 V off on average (83% of their mean size), with a mean error of +0.43. The other methods' average misses were: PBE0-D3(BJ) 0.36, r²SCAN-D4 0.27, LC-ωPBE-D3(BJ) 0.44, CCSD(T) 0.29 (on 12). Between like-charged cases that differ only in the ion or the ligand, the 104 changes were off by 29% of their measured mean size, and 99% of the 83 of 0.2 V or more had the right sign. Within one oxidation state, the 46 changes were off by 18% of their measured mean size, and 100% of the 35 of 0.2 V or more had the right sign. The check of ωB97M-V, whose marks were 0.3 V, 50% and 85%, was missed."], "members": [{"member": "Sn", "note": "[SnCl₂(OH)₄]²⁻ + 2 H⁺ + 2 e⁻ ⇌ [SnCl₂(OH)₂]²⁻ + 2 H₂O.", "ωB97M-V": 0.16, "PBE0-D3(BJ)": 0.22, "r²SCAN-D4": 0.07, "LC-ωPBE-D3(BJ)": 0.06, "CCSD(T)": 0.12}, {"member": "Pt", "note": "[PtCl₂(OH)₄]²⁻ + 2 H⁺ + 2 e⁻ ⇌ [PtCl₂(OH)₂]²⁻ + 2 H₂O.", "ωB97M-V": 1.07, "PBE0-D3(BJ)": 1.03, "r²SCAN-D4": 0.76, "LC-ωPBE-D3(BJ)": 1.06, "CCSD(T)": 1.03}], "agreement": {"margin": 0.05, "all methods": {"on_each_member's_sign": {"agree": 2, "disagree": 0}, "on_each_pair's_order": {"agree": 1, "disagree": 0}}, "PBE0-D3(BJ) against ωB97M-V": {"on_each_member's_sign": {"agree": 2, "disagree": 0}, "on_each_pair's_order": {"agree": 1, "disagree": 0}, "mean_difference": 0.01, "mean_absolute_difference_as_percent_of_the_mean_size": 8.1, "mean_absolute_difference_in_changes_between_members_as_percent_of_their_mean_size": 11.0}, "r²SCAN-D4 against ωB97M-V": {"on_each_member's_sign": {"agree": 2, "disagree": 0}, "on_each_pair's_order": {"agree": 1, "disagree": 0}, "mean_difference": -0.2, "mean_absolute_difference_as_percent_of_the_mean_size": 32.5, "mean_absolute_difference_in_changes_between_members_as_percent_of_their_mean_size": 24.2}, "LC-ωPBE-D3(BJ) against ωB97M-V": {"on_each_member's_sign": {"agree": 2, "disagree": 0}, "on_each_pair's_order": {"agree": 1, "disagree": 0}, "mean_difference": -0.055, "mean_absolute_difference_as_percent_of_the_mean_size": 8.9, "mean_absolute_difference_in_changes_between_members_as_percent_of_their_mean_size": 9.9}, "CCSD(T) against ωB97M-V": {"on_each_member's_sign": {"agree": 2, "disagree": 0}, "on_each_pair's_order": {"agree": 1, "disagree": 0}, "mean_difference": -0.04, "mean_absolute_difference_as_percent_of_the_mean_size": 6.5, "mean_absolute_difference_in_changes_between_members_as_percent_of_their_mean_size": 0.0}}}]}